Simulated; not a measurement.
{"formula": "CeWO5", "space_group": "C2/c", "property": "relaxed structure and formation energy", "method": {"name": "r²SCAN", "program": "dft", "known_error": "On oxides and halides in our tests, it missed measured formation enthalpies by 0.07 eV per atom and volumes by 1% on average. Its competing phases and elements may have used any of our builds. Put on one zero, their energies agreed within 0.13 meV per atom in nine of ten, but about one magnetic run in fifty ended in another state."}, "notes": ["A learned potential took the relaxation's first steps, and DFT finished it. No distortion of lower symmetry was looked for, except any that an order of spins or orbitals brings, so the crystal may be unstable against one.", "The values with spin–orbit coupling rest on a further run, with no atom moved. All the others leave it out.", "The hull is built from a list of measured and predicted phases of these elements, in the same method. Most of those were relaxed by a learned potential and then loosely by DFT, which in a few left the potential's cell as it was.", "In our tests the cohesive energies of 22 transition metals missed by 0.4 eV per atom on average, and a compound carries its elements' errors in proportion.", "A label such as O1 counts that element's sites, in the structure's order.", "The formation energy is relative to fcc Ce, bcc W and O₂ molecules.", "Our list of phases has no other structure of this formula, so none was compared.", "The gap in r²SCAN is typically 20 to 30% too narrow, by our tests."], "values": {"formation_energy_eV_per_atom": -2.849, "energy_above_hull_meV_per_atom": 66, "cohesive_energy_eV_per_atom": 6.58, "band_gap_eV": 1.52, "gap_is_direct": true, "least_direct_gap_eV": 1.52, "density_g_per_cm3": 6.81, "volume_Å3_per_atom": 14.08, "magnetic_order": "none", "formation_energy_with_spin_orbit_eV_per_atom": -2.843, "band_gap_with_spin_orbit_eV": 1.47, "least_direct_gap_with_spin_orbit_eV": 1.47, "dimensions_of_bonding": 3, "is_polar": false, "nearest_neighbours_Å": {"W–O": 1.88, "Ce–O": 2.15}, "neighbours": {"Ce": "7 O at 2.15 to 2.52 Å [distorted CeO₇ pentagonal bipyramid]", "W": "6 O (2 at 1.88, 2 at 1.90 and 2 at 1.94 Å) [WO₆ octahedron, angles 86 to 94°]", "O1": "2 W at 1.94 Å (155° apart) and 1 Ce at 2.52 Å", "O2": "1 W at 1.90 Å and 2 Ce at 2.31 and 2.41 Å", "O3": "1 W at 1.88 Å and 1 Ce at 2.15 Å"}, "shortest_distances_of_other_pairs_Å": {"Ce–W": 3.5, "W–W": 3.79, "Ce–Ce": 3.84}, "lowest_mixture_of_other_formulas": [{"formula": "WO3", "space_group": "Pbcn", "share_of_atoms": 0.571, "formation_energy_eV_per_atom": -2.313, "structure_is_from": "the Materials Project"}, {"formula": "CeO2", "space_group": "Fm-3m", "share_of_atoms": 0.429, "formation_energy_eV_per_atom": -3.718, "structure_is_from": "the Materials Project"}], "energy_above_that_mixture_meV_per_atom": 66}, "structure": {"cell": {"a": 8.891, "b": 6.465, "c": 7.587, "beta": 115.34}, "sites": [["Ce", "4e", 0, 0.4542, 0.25], ["W", "4a", 0, 0, 0], ["O", "4e", 0, 0.0645, 0.25], ["O", "8f", 0.0097, 0.2911, 0.969], ["O", "8f", 0.2336, 0.0161, 0.6196]], "relaxed_in": "r²SCAN", "before_relaxation": {"source": "a calculated one from the Alexandria database", "space_group": "C2/c", "cell": {"a": 8.988, "b": 6.553, "c": 7.692, "beta": 115.41}, "sites": [["Ce", "4e", 0, 0.4579, 0.25], ["W", "4a", 0, 0, 0], ["O", "4e", 0, 0.0663, 0.25], ["O", "8f", 0.0088, 0.2927, 0.9692], ["O", "8f", 0.2358, 0.0154, 0.6205]]}}, "notes_on_the_results": {"notes": ["Through its 7 O, Ce shares edges with 2 Ce and 2 W, and corners with 4 W. Through its 6 O, W shares edges with 2 Ce, and corners with 4 Ce and 2 W (W–O–W 155°).", "The relaxed crystal is itself among the listed phases, one from Alexandria.", "No moments survive from a start with parallel spins.", "The band gap is direct, at Γ. The conduction bands are as low at the zone-boundary point k = (1, 0, 0), to within 0.01 eV. Here k is in the reciprocal axes of the conventional cell."]}, "run_times": {"relaxation_and_ground_state": ["The learned potential PET-MAD, first guess at the structure, which DFT may not use (14 atoms): 14 s on 4 vCPUs (AMD EPYC).", "r²SCAN single point, 2 runs (14 atoms): 7 s (32 k-points) and 21 s (60 k-points, spin-polarised) on 4 vCPUs (Intel Xeon).", "r²SCAN single point (14 atoms, 245 k-points): 10 s on 16 vCPUs (Intel Xeon).", "r²SCAN relaxation (14 atoms, 60 k-points, 6 steps): 9 s on 16 vCPUs (Intel Xeon).", "r²SCAN single point with band energies (14 atoms, 60 k-points, bands at 109 k-points): 8 s on 16 vCPUs (Intel Xeon).", "r²SCAN single point with band energies, 2 runs (14 atoms, 60 k-points): 10 s (bands at 20 k-points) and 10 s (bands at 17 k-points) on 4 vCPUs (Intel Xeon).", "r²SCAN+SOC single point with band energies (14 atoms, 32 k-points, bands at 11 k-points): 19 s on 16 vCPUs (Intel Xeon).", "Together these used 16 vCPU-minutes."]}}